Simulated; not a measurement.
{"formula": "C15H7FO2", "space_group": "P-1", "property": "Bader charges", "method": {"name": "r²SCAN+rVV10, with Bader's analysis of the density", "program": "our DFT code", "known_error": "In our tests on over 100 crystals, our DFT code's and VASP's mean charges of an element differed by 0.01 e in the median, and by about 0.3 e at most, in perchlorates, where our DFT code's match a calculation with all the electrons."}, "notes": ["Sites are numbered by element in the order of the structure's list, and are given only where an element's atoms differ by 0.05 e or more.", "A Bader charge is not an oxidation state: in a salt it's usually smaller, and in an alloy it also counts how the atoms share the space.", "Our own script averages the atoms' charges, and gives any maximum of the density on a bond between two like atoms of a non-metal or metalloid to those atoms.", "The remaining notes are on the crystal's structure and ground state.", "In a crystal of molecules, the gap in r²SCAN+rVV10 was typically 35 to 45% narrower than by G₀W₀ in our tests."], "structure": {"cell": {"a": 6.992, "b": 9.074, "c": 9.312, "alpha": 67.53, "beta": 88.64, "gamma": 67}, "sites": [["C", "2i", 0.1376, 0.131, 0.2721], ["C", "2i", 0.1534, 0.2385, 0.1209], ["C", "2i", 0.1697, 0.9586, 0.3114], ["C", "2i", 0.2001, 0.1687, 0.009], ["C", "2i", 0.2175, 0.8866, 0.2], ["C", "2i", 0.2252, 0.3904, 0.7398], ["C", "2i", 0.2301, 0.9949, 0.0532], ["C", "2i", 0.2329, 0.2304, 0.8435], ["C", "2i", 0.2644, 0.4117, 0.5869], ["C", "2i", 0.2812, 0.0907, 0.7943], ["C", "2i", 0.2819, 0.9383, 0.9282], ["C", "2i", 0.3048, 0.6548, 0.1132], ["C", "2i", 0.3101, 0.2758, 0.5383], ["C", "2i", 0.319, 0.1135, 0.6422], ["C", "2i", 0.3205, 0.7699, 0.9586], ["H", "2i", 0.1009, 0.1809, 0.3626], ["H", "2i", 0.1353, 0.3701, 0.0973], ["H", "2i", 0.1907, 0.4972, 0.7764], ["H", "2i", 0.2587, 0.536, 0.5039], ["H", "2i", 0.3388, 0.2988, 0.4183], ["H", "2i", 0.3555, 0.0067, 0.6052], ["H", "2i", 0.3678, 0.7097, 0.8758], ["O", "2i", 0.2509, 0.7195, 0.2304], ["O", "2i", 0.3342, 0.5031, 0.1523], ["F", "2i", 0.1592, 0.8583, 0.4585]], "relaxed_in": "r²SCAN+rVV10", "starting_structure": "a measured one from the Crystallography Open Database"}, "values": {"mean_charges_e": {"C": 0.16, "H": 0.09, "O": -1.18, "F": -0.69}, "charges_of_unlike_sites_e": {"C1": 0.01, "C2": 0.0, "C3": 0.54, "C4": -0.01, "C5": 0.55, "C6": -0.02, "C7": 0.01, "C8": -0.02, "C9": -0.03, "C10": -0.02, "C11": -0.03, "C12": 1.49, "C13": -0.04, "C14": -0.03, "C15": 0.01, "H1": 0.1, "H2": 0.1, "H3": 0.05, "H4": 0.09, "H5": 0.09, "H6": 0.06, "H7": 0.13, "O1": -1.14, "O2": -1.22}, "mean_basin_volumes_Å3": {"C": 9.8, "H": 6.7, "O": 16.5, "F": 16.1}}, "ground_state": {"method": "r²SCAN+rVV10", "program": "our DFT code", "energy_above_hull_meV_per_atom": 262, "magnetic_order": "none"}, "notes_on_the_results": {"notes": ["The remaining notes are on the crystal's structure and ground state.", "Its volume ends 6% smaller than in the measured structure from which it began. The calculation leaves out thermal and zero-point expansion."]}, "run_times": {"this_property": ["Our DFT code, r²SCAN+rVV10 single point with Bader charges (50 atoms, 80 k-points): 22 s on 16 vCPUs (AMD EPYC)."]}}